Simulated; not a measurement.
{"formula": "FeRh2Se4", "space_group": "C2/m", "property": "effective masses", "method": {"name": "r²SCAN without spin–orbit coupling or phonons, as the bare bands' conductivity masses, averaged over each edge's carriers at 300 K", "program": "The DFT code and BoltzTraP2 26.3.1", "known_error": "Our tests don't cover masses that fail their checks, or that are from a gap under 0.1 eV."}, "notes": ["Carrier masses, by BoltzTraP2 on the DFT code's bands in r²SCAN without spin–orbit coupling, whose gap is 0.07 eV. They are averaged over the carriers in all of a band edge's valleys at 300 K, with one relaxation time. The figures in these notes are only a guide, and aren't given as values.", "The remaining notes are on the crystal's structure and ground state.", "A non-collinear magnetic order, of which none was calculated, may be lower.", "r²SCAN's large moments can open a gap in a chalcogenide or pnictide of Fe, Co or Ni that is really a metal, as FeSe is, though a real gap may also be over twice as wide.", "r²SCAN can choose the wrong magnetic order, or give one to a crystal that really has none."], "caution": "Some of these results are doubtful; see the notes after them.", "structure": {"cell": {"a": 12.927, "b": 3.718, "c": 6.472, "beta": 120.74}, "sites": [["Fe", "2a", 0, 0, 0], ["Rh", "4i", 0.2559, 0, 0.2649], ["Se", "4i", 0.1329, 0, 0.4599], ["Se", "4i", 0.3676, 0, 0.0354]], "relaxed_in": "r²SCAN", "starting_structure": "a calculated one from the Materials Project"}, "values": {"electron_mass_mₑ": null, "hole_mass_mₑ": null}, "ground_state": {"method": "r²SCAN", "program": "dft", "energy_above_hull_meV_per_atom": 41, "magnetic_order": "antiferromagnetic"}, "notes_on_the_results": {"notes": ["Electrons: 0.15 mₑ at 13° from a, 0.83 at 13° from the normal to the ab plane and 1.24 along b, with a harmonic mean of 0.35. Their density-of-states mass, with all bands and valleys, is 0.57 mₑ. At the edge's own wavevector, the next band of its spin lies 0.71 eV higher. Among the states within 0.1 eV of the edge, that vertical distance falls to about 0.50 eV.", "Holes: 0.76 mₑ at 4° from c, 1.04 at 4° from the normal to the bc plane and 1.53 along b, with a harmonic mean of 1.02. Their density-of-states mass, with all bands and valleys, is 2.10 mₑ. At the edge's own wavevector, the next band of its spin lies 0.18 eV lower. Among the states within 0.1 eV of the edge, that vertical distance falls to about 0.05 eV.", "The magnetic cell is twice as large as the crystal's primitive cell. That folds the bands, so the next band can be the same one, brought from another wavevector.", "With a gap under 0.1 eV the masses are unsure, since a slight error in the levels could close it, or change a light mass greatly."]}, "run_times": {"this_property": ["r²SCAN single point with band energies, 7 runs (14 atoms, 150 k-points, spin-polarised): from 37 s (bands at 64 k-points) to 2.6 min (bands at 320 k-points) on 16 vCPUs, summing to 8.8 min.", "BoltzTraP2, band interpolation and Boltzmann transport (14 atoms, 12 bands, 777 irreducible k-points): 38 s on 4 vCPUs (AMD EPYC).", "Together these used 2.4 vCPU-hours."]}}